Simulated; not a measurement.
{"formula": "SrNiPdAs2", "space_group": "I4/mmm", "property": "electric field gradients and quadrupole couplings", "method": {"name": "r²SCAN", "program": "our DFT code", "known_error": "In our tests on 74 crystals, 83 quadrupole couplings of various elements lay typically 10% from the measured ones, and within 25% four times in five, though small ones can be far off."}, "notes": ["The gradients are for atoms at rest. Vzz is the tensor's principal value of largest size. A coupling is the size of eQVzz/h, for the isotope's tabulated quadrupole moment Q (Stone, IAEA, INDC(NDS)-0833, 2021). A site's number counts its element's sites in the structure's order.", "The gradient at Ni is less sure than the known error says. In our repeats of gradients over 0.3 × 10²¹ V/m² that passed our other checks, our DFT code's and VASP's sizes differed by over a quarter at 17 of 48 sites of Ni and 12 of 44 of Ir, against 4% of all others."], "caution": "Some of these results are doubtful; see the notes after them.", "values": {"sites": {"Sr": {"Vzz_1e21_V_per_m2": -0.12, "asymmetry": 0.0, "isotope": "87Sr", "quadrupole_coupling_size_MHz": 0.901, "highest_NQR_line_MHz": 0.15}, "Ni": {"Vzz_1e21_V_per_m2": -1.56, "asymmetry": 0.0, "isotope": "61Ni", "quadrupole_coupling_size_MHz": 6.12, "highest_NQR_line_MHz": 3.06}, "Pd": {"Vzz_1e21_V_per_m2": null}, "As1": {"Vzz_1e21_V_per_m2": -12.0, "asymmetry": 0.0, "Vzz_axis": "along c", "isotope": "75As", "quadrupole_coupling_size_MHz": 90.5, "highest_NQR_line_MHz": 45.2}, "As2": {"Vzz_1e21_V_per_m2": 5.43, "asymmetry": 0.0, "Vzz_axis": "along c (towards a neighbouring Ni)", "isotope": "75As", "quadrupole_coupling_size_MHz": 40.8, "highest_NQR_line_MHz": 20.4}}}, "structure": {"cell": {"a": 4.318, "c": 19.691}, "sites": [["Sr", "4e", 0, 0, 0.126], ["Ni", "4e", 0, 0, 0.3037], ["Pd", "4c", 0, 0.5, 0], ["As", "4d", 0, 0.5, 0.25], ["As", "4e", 0, 0, 0.4247]], "relaxed_in": "r²SCAN", "starting_structure": "a calculated one, made by putting other elements into a structure from the Materials Project or the Crystallography Open Database and relaxing it with the learned potential PET-OMat"}, "ground_state": {"method": "r²SCAN", "program": "our DFT code", "energy_above_hull_meV_per_atom": 0, "magnetic_order": "none"}, "notes_on_the_results": {"notes": ["In 10²¹ V/m², Vzz comes out as +4.25 (asymmetry 0.18) at Pd. That isn't given as a value, since it's what is left of large parts that cancel, on which our codes have disagreed.", "By Löwdin's projections, As1's p orbital along the axis of Vzz holds 1.35 electrons, and the two across it 1.14 each on average; As2's p orbital along the axis of Vzz holds 1.16 electrons, and the two across it 1.28 each on average. These counts move charge from anions to cations, so they compare only between sites with like neighbours, and to about 0.03 electron. In our tests such counts followed large changes of a gradient, but not always those of about 10%.", "At Sr and Ni, a coarser mesh of k-points may change the gradient by up to a quarter, or by 0.04 × 10²¹ V/m² where it is small."]}, "run_times": {"this_property": ["Our DFT code, r²SCAN single point with electric field gradients, 2 runs (10 atoms): 10 s (1,125 k-points) and 23 s (2,352 k-points) on 16 vCPUs (AMD EPYC).", "Our DFT code, r²SCAN single point (10 atoms, 512 k-points): 34 s on 4 vCPUs (AMD EPYC).", "Together these used 11 vCPU-minutes."]}}